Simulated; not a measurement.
{"formula": "Rb2NaSbCl6", "space_group": "Fm-3m", "property": "refractive index and optical absorption", "method": {"name": "r²SCAN+rVV10 by independent particles, moved to HSE06's gap, without excitons, local fields, phonons or spin–orbit coupling", "program": "dft", "known_error": "In our tests on 54 crystals with direct gaps over 1.2 eV, it missed the refractive index measured below the gap by 3% on average, while Abbe numbers were about a quarter too high, and absorption near the edge was often only half the measured."}, "notes": ["The onsets share the error of HSE06's gap. In our tests on 31 oxides and halides of Zn, Cd, Ga, In, Ge, Sn or Sb, HSE06's gap was nearly always narrower than the measured one, by 0.55 eV on average.", "The remaining notes are on the crystal's structure and ground state.", "The gap of a halide in r²SCAN+rVV10 is typically 25 to 35% too narrow, by our tests."], "caution": "Some of these results are doubtful; see the notes after them.", "structure": {"cell": {"a": 10.58}, "sites": [["Rb", "8c", 0.25, 0.25, 0.25], ["Na", "4a", 0, 0, 0], ["Sb", "4b", 0.5, 0.5, 0.5], ["Cl", "24e", 0.2517, 0, 0]], "relaxed_in": "r²SCAN+rVV10", "starting_structure": "a calculated one from the Materials Project"}, "values": {"refractive_index_at_long_wavelengths": 1.82, "electronic_permittivity": 3.31, "refractive_index_at_589_nm": 1.88, "abbe_number": 19, "onset_of_direct_absorption_at_1_per_μm_eV": 4.09, "onset_above_band_gap_eV": 0.2, "onset_of_direct_absorption_at_10_per_μm_eV": 4.18, "direct_absorption_at_589_nm_per_μm": 0, "efficiency_of_an_ideal_solar_cell_0.5_μm_thick_by_direct_absorption_percent": 0.0}, "ground_state": {"method": "r²SCAN+rVV10", "program": "dft", "energy_above_hull_meV_per_atom": 29, "magnetic_order": "none"}, "notes_on_the_results": {"notes": ["Every transition is moved up by 0.53 eV, which makes the least direct gap 4.09 eV, as in HSE06. The band gap in HSE06 is 3.89 eV, and without phonons nothing is absorbed between the two.", "The transition across r²SCAN+rVV10's least direct gap, at L, is allowed: its Kane energy 2|p|²/m is 1.85 eV, as a mean over polarisations.", "Up to 11 eV, the mean ε₂, smoothed by 0.1 eV, has 5 peaks, of which the lowest in energy and the most prominent are 2.8 at 4.4 eV, 5.0 at 5.0 eV, 4.8 at 7.0 eV and 4.5 at 9.8 eV.", "Spin–orbit coupling, which is left out, narrows the least direct gap by 0.09 eV, and may move the onsets by as much.", "The remaining notes are on the crystal's structure and ground state.", "Another structure of this formula, one from Alexandria in space group P2_1/c, lies 19 meV per atom below the crystal."]}, "run_times": {"this_property": ["HSE06 single point with band energies (10 atoms, 16 k-points, bands at 2 k-points): 10 s on 16 vCPUs (Intel Xeon).", "r²SCAN+rVV10 single point with independent-particle optics (10 atoms, 4×4×4 k-mesh, 95 bands, k·p interpolation between the k-points): 34 s on 4 vCPUs (Intel Xeon).", "r²SCAN+rVV10 single point with independent-particle optics (10 atoms, 4×4×4 k-mesh, 1 k-point for the optics, 26 empty bands): 31 s on 4 vCPUs (Intel Xeon).", "Together these used 7.0 vCPU-minutes."]}}